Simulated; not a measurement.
{"formula": "BaVO3", "space_group": "Pm-3m", "property": "relaxed structure and formation energy", "method": {"name": "r²SCAN", "program": "dft", "known_error": "On oxides and halides in our tests, it missed measured formation enthalpies by 0.07 eV per atom and volumes by 1% on average."}, "notes": ["A learned potential took the relaxation's first steps, and DFT finished it. No distortion of lower symmetry was looked for, except any that an order of spins or orbitals brings, so the crystal may be unstable against one.", "The hull is built from a list of measured and predicted phases of these elements, in the same method. Most of those were relaxed by a learned potential and then loosely by DFT, which in a few left the potential's cell as it was.", "In our tests the cohesive energies of 22 transition metals missed by 0.4 eV per atom on average, and a compound carries its elements' errors in proportion.", "The states at the Fermi level are averaged over about 0.1 eV.", "The formation energy is relative to bcc Ba, bcc V and O₂ molecules.", "A real form can lie above another if it is made at high pressure or temperature. DFT can also misrank two forms, as r²SCAN puts rutile above anatase, and hcp Co above bcc.", "Without a U, r²SCAN can turn an insulating oxide or halide with moments into a metal.", "r²SCAN can give a metal moments that are too large, or that the real one lacks, and can choose the wrong order."], "caution": "Some of these results are doubtful; see the notes after them.", "structure": {"cell": {"a": 3.935}, "sites": [["Ba", "1a", 0, 0, 0], ["V", "1b", 0.5, 0.5, 0.5], ["O", "3c", 0, 0.5, 0.5]], "relaxed_in": "r²SCAN", "before_relaxation": {"source": "a calculated one from the Materials Project", "space_group": "Pm-3m", "cell": {"a": 3.982}, "sites": [["Ba", "1a", 0, 0, 0], ["V", "1b", 0.5, 0.5, 0.5], ["O", "3c", 0, 0.5, 0.5]]}}, "values": {"formation_energy_eV_per_atom": -2.955, "energy_above_hull_meV_per_atom": 78, "cohesive_energy_eV_per_atom": 6.0, "band_gap_eV": 0.0, "states_at_fermi_level_per_eV_per_atom": 0.3, "unenhanced_sommerfeld_coefficient_mJ_per_K2_per_mol_of_atoms": 0.7, "density_g_per_cm3": 6.44, "volume_Å3_per_atom": 12.19, "magnetic_order": "ferromagnetic", "kind_of_order_is_decided_in_this_method": true, "net_moment_μB_per_formula_unit": 1.0, "dimensions_of_bonding": 3, "is_polar": false, "nearest_neighbours_Å": {"V–O": 1.97, "Ba–O": 2.78}, "neighbours": {"Ba": "12 O at 2.78 Å [BaO₁₂ cuboctahedron]", "V": "6 O at 1.97 Å [VO₆ octahedron]", "O": "2 V at 1.97 Å (180° apart) and 4 Ba at 2.78 Å"}, "shortest_distances_of_other_pairs_Å": {"Ba–V": 3.41, "Ba–Ba": 3.94, "V–V": 3.94}, "lowest_mixture_of_other_formulas": [{"formula": "Ba3V2O8", "space_group": "R-3m", "share_of_atoms": 0.45, "formation_energy_eV_per_atom": -3.145, "structure_is_from": "the Materials Project"}, {"formula": "Ba8V7O22", "space_group": "R-3m", "share_of_atoms": 0.427, "formation_energy_eV_per_atom": -3.034, "structure_is_from": "the Materials Project"}, {"formula": "BaV13O18", "space_group": "R-3", "share_of_atoms": 0.123, "formation_energy_eV_per_atom": -2.618, "structure_is_from": "the Materials Project"}], "energy_above_that_mixture_meV_per_atom": 78}, "measured": ["Measurements find no magnetic order, above 20 K, by magnetic susceptibility (quoted by Bannikov, arXiv:1411.5128, 2014)."], "notes_on_the_results": {"notes": ["Another structure of this formula, one built by analogy with a form of BaMnO₃, in space group R-3m, lies 20 meV per atom below the crystal. That structure has a formation energy of −2.975 eV per atom and 13.2 Å³ per atom, and is listed with 15 atoms in its primitive cell. On its own mesh of k-points, that structure's gap is zero in r²SCAN (a full calculation may find another magnetic order, and a gap that differs by about 1 eV).", "The relaxed crystal is itself among the listed phases, one from the Materials Project, and the Materials Project or the COD lists a sample in its space group.", "The V ions lie on a symmetry axis and, by a rough count from the net moment, may have their d level partly filled, and no run started from a Jahn–Teller distortion that alternates from ion to ion. So r²SCAN could have missed a gap that needs such a distortion, or an order of the orbitals or charges."]}, "run_times": {"relaxation_and_ground_state": ["r²SCAN single point, 10 runs: from 1 s (5 atoms, 500 k-points, light settings) to 14 s (5 atoms, 1,458 k-points, spin-polarised) on 4 vCPUs, summing to 70 s.", "r²SCAN single point, 3 runs (spin-polarised): from 7 s (10 atoms, 1,024 k-points) to 22 s (20 atoms, 512 k-points) on 16 vCPUs (AMD EPYC), summing to 40 s.", "r²SCAN relaxation (5 atoms, 686 k-points, spin-polarised, 3 steps): 11 s on 4 vCPUs (AMD EPYC).", "r²SCAN relaxation, 2 runs (spin-polarised): 13 s (10 atoms, 294 k-points, 5 steps) and 51 s (20 atoms, 196 k-points, 4 steps) on 16 vCPUs.", "r²SCAN single point with band energies, 2 runs (5 atoms, 2,048 k-points, spin-polarised): 13 s (bands at 4 k-points) and 14 s (bands at 140 k-points) on 4 vCPUs (Intel Xeon).", "Together these used 35 vCPU-minutes."]}}